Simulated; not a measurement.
{"formula": "SrGaGeH", "space_group": "P3m1", "property": "Seebeck coefficient against doping and temperature", "of": {"carriers": "electrons"}, "method": {"name": "Boltzmann equation at a constant relaxation time, on HSE06's bands with spin–orbit coupling, as our own script fitted them to its levels and r²SCAN's", "program": "The DFT code and BoltzTraP2 26.3.1", "known_error": "In our tests on 16 doped crystals with gaps under 1 eV in r²SCAN, it missed 66 measured coefficients by 20 μV/K in the median, and nine in ten by under 70."}, "notes": ["BoltzTraP2 interpolated the bands from 514 k-points that symmetry leaves distinct, and misses further points near the edges by about 2 meV.", "Each mass is that of one parabolic band with as many electrons and the same conductivity or Seebeck coefficient. Those are of the electrons alone, and count the undoped crystal's own among them.", "The values without an axis are for grains of all orientations side by side.", "While one sign of carrier conducts, the coefficient depends on how the relaxation time changes with energy, and not on its length. The second set of values has scattering in proportion to the density of states, which in doped crystals missed measurements by more, nearly always falling short, and sometimes had the wrong sign.", "The highest power factor is sought among the dopings of 10¹⁷ to 10²¹ per cm³ that give the coefficient the carriers' own sign, and leave the Fermi level within 0.5 eV of the gap.", "Doping only moves the Fermi level in the static crystal's bands, which is crude at 10²¹ per cm³. Phonon drag and polarons are left out, and whether the crystal can be so doped or so heated isn't calculated."], "caution": "Some of these results are doubtful; see the notes after them.", "values": {"net_doping_per_cm3": [1e+18, 1e+19, 1e+20, 1e+21], "seebeck_coefficient_microvolt_per_K": {"300 K": [-503, -307, -127, -28], "600 K": [-586, -388, -196, -59], "900 K": [-607, -437, -244, -90]}, "seebeck_coefficient_with_scattering_by_density_of_states_microvolt_per_K": {"300 K": [-458, -265, -100, -9], "600 K": [-546, -349, -162, -19], "900 K": [-529, -393, -201, -36]}, "seebeck_coefficient_by_axis_microvolt_per_K": {"a": {"300 K": [-504, -308, -127, -27], "600 K": [-585, -388, -196, -56], "900 K": [-606, -436, -241, -85]}, "c": {"300 K": [-497, -301, -127, -35], "600 K": [-589, -392, -203, -81], "900 K": [-617, -452, -261, -124]}}, "conductivity_over_relaxation_time_1e18_per_ohm_m_s": {"300 K": [0.11, 1.1, 11, 91], "600 K": [0.1, 1.0, 10, 90], "900 K": [0.11, 1.0, 9.9, 87]}, "conductivity_over_relaxation_time_by_axis_1e18_per_ohm_m_s": {"a": {"300 K": [0.15, 1.5, 14, 120], "600 K": [0.14, 1.4, 14, 120], "900 K": [0.14, 1.4, 13, 110]}, "c": {"300 K": [0.033, 0.32, 3.1, 31], "600 K": [0.031, 0.31, 3.1, 32], "900 K": [0.033, 0.31, 3.1, 33]}}, "undoped_seebeck_coefficient_microvolt_per_K": {"600 K": -189, "900 K": -171}, "undoped_seebeck_coefficient_with_scattering_by_density_of_states_microvolt_per_K": {"600 K": 372, "900 K": 135}, "undoped_seebeck_coefficient_by_axis_microvolt_per_K": {"a": {"600 K": -200, "900 K": -178}, "c": {"600 K": -100, "900 K": -116}}, "undoped_conductivity_over_relaxation_time_1e18_per_ohm_m_s": {"600 K": 0.00063, "900 K": 0.028}, "undoped_conductivity_over_relaxation_time_by_axis_1e18_per_ohm_m_s": {"a": {"600 K": 0.00085, "900 K": 0.037}, "c": {"600 K": 0.0002, "900 K": 0.0092}}, "undoped_carriers_of_each_sign_per_cm3": {"600 K": 3400000000000000.0, "900 K": 1.6e+17}, "fermi_level_above_the_conduction_band_bottom_eV": {"300 K": [-0.09, -0.02, 0.06, 0.34], "600 K": [-0.23, -0.11, 0.03, 0.33], "900 K": [-0.39, -0.21, -0.01, 0.31]}, "conductivity_mass_in_electron_masses": {"300 K": [0.26, 0.26, 0.26, 0.31], "600 K": [0.27, 0.27, 0.27, 0.31], "900 K": [0.28, 0.28, 0.28, 0.32]}, "seebeck_mass_in_electron_masses": {"300 K": [1.1, 1.1, 1.0, 0.94], "600 K": [1.0, 1.0, 1.0, 1.0], "900 K": [1.0, 1.0, 1.0, 1.1]}, "highest_power_factor_over_relaxation_time_1e10_W_per_m_K2_s": {"300 K": 17, "600 K": 42, "900 K": 74}, "doping_at_that_power_factor_per_cm3": {"300 K": 8e+19, "600 K": 2e+20, "900 K": 4e+20}, "seebeck_coefficient_at_that_power_factor_microvolt_per_K": {"300 K": -146, "600 K": -150, "900 K": -139}, "gap_of_these_bands_eV": 0.97}, "structure": {"cell": {"a": 4.212, "c": 4.993}, "sites": [["Sr", "1a", 0, 0, 0], ["Ga", "1b", "1/3", "2/3", 0.4447], ["Ge", "1c", "2/3", "1/3", 0.562], ["H", "1b", "1/3", "2/3", 0.0981]], "relaxed_in": "r²SCAN", "starting_structure": "a calculated one from the Materials Project"}, "ground_state": {"method": "r²SCAN", "program": "dft", "energy_above_hull_meV_per_atom": 0, "magnetic_order": "none"}, "notes_on_the_results": {"notes": ["The bands are r²SCAN's, corrected by a fit to HSE06's own levels at 87 k-points. Near the edges the fit misses a point that is left out of it by about 8 meV, on average.", "The bands have a gap of 0.97 eV, against a gap of 0.80 eV in r²SCAN with spin–orbit coupling.", "Within 0.3 eV of their bottom, the conduction bands have minima at M (3 valleys) and at A (one valley, 0.29 eV higher). Valleys with a barrier of under 15 meV between them count as one.", "The undoped crystal's own electrons and holes change the coefficient by 10 μV/K or more up to 10¹⁸ per cm³ at 900 K, and the second set's often at heavier doping and lower temperature too. Those values hang on the gap, and on giving electrons and holes the same relaxation time.", "The undoped values hang on the gap, and the coefficient above all on the assumption that electrons and holes have the same relaxation time. At 600 and 900 K the two sets disagree even in its sign, so the bands alone don't settle it. At 600 K they hold only for a perfect crystal, since a real one's defects can outnumber so few carriers. At 300 K the gap is too wide for the sums to give them.", "The remaining notes are on the crystal's structure and ground state.", "At its size, the gap in r²SCAN is typically 20 to 40% too narrow, by our tests, and can be under half the real one."]}, "run_times": {"this_property": ["r²SCAN+SOC single point with band energies, 3 runs (4 atoms, 288 k-points): from 19 s (bands at 19 k-points) to 30 s (bands at 62 k-points) on 4 vCPUs (Intel Xeon), summing to 68 s.", "r²SCAN+SOC single point with band energies, 3 runs (4 atoms, 288 k-points): from 13 s (bands at 212 k-points) to 22 s (bands at 159 k-points) on 16 vCPUs (Intel Xeon), summing to 49 s.", "Gaussian-process model of a hybrid's correction to the bands, 4 runs: 2 s each on 4 vCPUs (AMD EPYC), summing to 8 s.", "HSE06+SOC single point with band energies, 3 runs (4 atoms, 5×5×5 k-mesh, light settings): from 75 s (bands at 20 k-points) to 2.3 min (bands at 28 k-points) on 16 vCPUs (Intel Xeon), summing to 5.2 min.", "BoltzTraP2, band interpolation and Boltzmann transport (4 atoms, 10 bands, 514 irreducible k-points): 43 s on 4 vCPUs (AMD EPYC).", "BoltzTraP2, band interpolation and search for valleys (4 atoms, 10 bands, 514 irreducible k-points): 41 s on 4 vCPUs (AMD EPYC).", "Together these used 1.8 vCPU-hours."]}}